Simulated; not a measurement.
{"formula": "CsBaPS4", "space_group": "Pnma", "property": "large polarons", "method": {"name": "r²SCAN+rVV10, by Fröhlich's model and Feynman's solution of it, from the band masses, the Born charges and the vibrations at Γ, with the response to a field in r²SCAN", "program": "dft", "known_error": "In our tests on six simple semiconductors and halides, the electrons' coupling lay within 20% of the value that follows from measurements in five (listed by Devreese, arXiv:cond-mat/0004497) and was half of it in CuCl (whose measured phonon we took from memory), and holes, edges of d or f bands and compounds of Pb, Bi or Po weren't tested."}, "notes": ["Masses are in electron masses, at the polar phonons' energy from each band edge, and α is the Fröhlich coupling. The model leaves out short-range forces, which can trap a carrier whatever its α.", "Here k is in the reciprocal vectors of the cell that is given.", "The remaining notes are on the crystal's structure and ground state.", "The gap in r²SCAN+rVV10 is typically 20 to 30% too narrow, by our tests."], "values": {"electron_frohlich_coupling": 2.99, "electron_polaron_binding_meV": 61, "electron_polaron_mass_m_e": 1.2, "hole_frohlich_coupling": 4.53, "hole_polaron_binding_meV": 97, "hole_polaron_mass_m_e": null, "mean_longitudinal_polar_phonon_meV": 20}, "structure": {"cell": {"a": 11.618, "b": 6.809, "c": 10.032}, "sites": [["Cs", "4c", 0.0692, 0.25, 0.1387], ["Ba", "4c", 0.1515, 0.25, 0.5979], ["P", "4c", 0.3226, 0.25, 0.8834], ["S", "4c", 0.4104, 0.25, 0.0603], ["S", "4c", 0.4296, 0.25, 0.7212], ["S", "8d", 0.2226, 0.0041, 0.8704]], "relaxed_in": "r²SCAN+rVV10", "starting_structure": "a calculated one from the Materials Project"}, "ground_state": {"method": "r²SCAN+rVV10", "program": "dft", "energy_above_hull_meV_per_atom": 0, "magnetic_order": "none"}, "notes_on_the_results": {"notes": ["ε∞ is 4.02 and ε₀ is 8.75, and 1/ε∞ − 1/ε₀, as a mean over directions, is 0.134. The longitudinal polar modes that screen most lie between 9 and 72 meV. One mean stands for them only roughly.", "Electrons, at Γ: the conductivity mass is 0.63, and α uses ⟨√m⟩² = 0.64. Summed over the polar modes, α is 2.99, and with a mean phonon of 20 meV the length √(ħ/2mω) is 17.4 Å. The polaron is bound by 61.4 meV, and its mass is 1.2.", "Holes, at a point near k = (0, 0, 0.39): the conductivity mass is 1.2, and α uses ⟨√m⟩² = 1.5, over 2 bands. Summed over the polar modes, α is 4.53, and with a mean phonon of 20 meV the length √(ħ/2mω) is 11.1 Å. The polaron is bound by 96.6 meV, and its mass is 8.6. With the band's anisotropy, the coupling is taken to add to the polaron's mass as α = 6.08 would in a round band. The bands' mixing, which is left out, would make the polaron heavier. By direction and band, the masses run from about 0.56 to 11 or more, so one mass stands for them only roughly. The polaron's mass counts as no value, since at so strong a coupling it rises steeply with any error in α, and the carrier may trap itself. At Γ the valence bands are within 0.04 eV of this edge, which a parabola with that conductivity mass wouldn't be, so the holes' values are rough."]}, "run_times": {"this_property": ["r²SCAN+rVV10 finite-difference Γ-point phonons with their ground state (28 atoms, 24 k-points): 4.2 min on 16 vCPUs (Intel Xeon).", "r²SCAN DFPT permittivity and Born charges with their ground state (28 atoms, 24 k-points, further k-points of its own for the field's response): 62 s on 16 vCPUs (AMD EPYC).", "r²SCAN+rVV10 single point with band energies, 2 runs (28 atoms, 12 k-points): 24 s (bands at 56 k-points) and 75 s (bands at 106 k-points) on 16 vCPUs (Intel Xeon).", "r²SCAN+rVV10 single point with band energies (28 atoms, 12 k-points, bands at 1 k-point): 29 s on 4 vCPUs (Intel Xeon).", "Together these used 1.9 vCPU-hours."]}}